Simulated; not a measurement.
{"material": "amorphous Si₂₈Sb₁₄Ge₁₂Se₄₆", "family": "infrared chalcogenide glasses", "design": {"base": "Se", "second": "Sb", "second_percent": 14, "third": "Ge", "third_percent": 12, "fourth": "Si", "fourth_percent": 28}, "nominal_atomic_percent": {"Ge": 12.0, "Sb": 14.0, "Se": 46.0, "Si": 28.0}, "method": "One cell of this glass, which learned potentials quenched from the melt and DFT then relaxed. One cell's values scatter about the glass's. The melts were cooled under a load, which was chosen to bring six trial glasses near their measured densities. So fast a quench leaves more disorder than a real glass has, and the composition may really crystallise or unmix. VASP then calculated the cells in r²SCAN+rVV10 at one k-point, without spin. A cell counts as relaxed if no force is over 0.15 eV/Å. A learned potential proposes how the ions follow a strain or a field, and directions in which it slides are pinned. That can leave one cell's modulus a fifth too high. The moduli are Voigt's averages, an upper bound. Neighbours are counted within 0.4 Å of the sum of their covalent radii but not across four-membered rings, and their means are over the atoms. The mean bond length averages each kind of bond's median. The formation energy is from the elements' crystals and molecules, whose runs had their own cutoff and k-meshes, with no correction. The electrons' responses are plain r²SCAN's. The spectrum is of independent electrons on a finer mesh, with the empty bands raised by HSE06's shift. Tauc's line is fitted where α is 100,000 to 400,000 per cm. The index is at 1550 nm, from that spectrum alone. The index leaves out the defects' absorption, below the Tauc gap or under 0.25 eV in r²SCAN. A nearly gapless cell's index can be a fifth from the others'.", "check_against_measurements": {"summary": "Against measurements on chalcogenide films and glasses, this method's mean error, and its root-mean-square error in a change, were: density 3% low and 4% (32 cases, and 1 with no value); Young's modulus 14% low and 20% (32 cases); index 7% high and 11% (18 cases); dielectric constant κ 4% high and 24% (8 cases, and 2 with no value); Tauc gap 22% low and 29% (27 cases). Over amorphous materials of all sorts, they were 1% high and 2% for 50 bond lengths, and 1% high and 13% for 53 coordination numbers. Between like materials the Tauc gap did no better than predicting no change. There were too few cases to judge dielectric constant κ. No formation energy or thermal conductivity was compared.", "properties": {"density": {"bar": "met", "least_change_taken_as_resolved": "10%"}, "Young's modulus": {"bar": "missed, with an error in a change of 20%, against a bar of 13% and 44% for predicting no change", "least_change_taken_as_resolved": "22%"}, "refractive index": {"bar": "missed, with an error in a change of 11%, against a bar of 3.5% and 22% for predicting no change", "least_change_taken_as_resolved": "13%"}, "mean bond length": {"bar": "missed, with an error in a change of 2.7% among films, against a bar of 2% and 22% for predicting no change", "least_change_taken_as_resolved": "4%"}, "mean coordination number": {"bar": "missed, with an error in a change of 13% (15% among films), against a bar of 10% and 69% for predicting no change", "least_change_taken_as_resolved": "17%"}}, "failed": {"Tauc gap, between like materials": "an error in a change of 29%, against a bar of 9% and 24% for predicting no change"}}, "atoms_in_the_cell": {"Ge": 12, "Sb": 14, "Se": 46, "Si": 28}, "density_g_per_cm3": 4.183, "youngs_modulus_gpa": 31.777, "mean_coordination": 2.94, "mean_bond_length_angstrom": 2.428, "formation_energy_ev_per_atom": -0.182, "static_dielectric_constant": 12.419, "refractive_index": 3.046, "tauc_gap_ev": 1.126, "bulk_modulus_gpa": 20.72, "shear_modulus_gpa": 12.768, "electronic_dielectric_constant": 8.967, "hse06_gap_between_levels_at_gamma_ev": 0.857, "failures": [], "structure_from_the_learned_potential": {"cubic_cell_side_angstrom": 14.079, "positions_angstrom": {"Ge": [[12.441, 11.968, 2.717], [9.784, 9.823, 12.936], [8.308, 0.7, 8.916], [0.73, 6.449, 10.489], [1.331, 0.133, 10.238], [7.251, 6.409, 11.964], [6.75, 2.362, 9.881], [7.055, 6.379, 9.522], [13.87, 8.533, 11.696], [6.433, 9.624, 10.204], [0.932, 9.784, 8.339], [0.209, 3.558, 12.903]], "Sb": [[3.29, 3.743, 9.973], [3.209, 7.292, 11.19], [0.977, 2.668, 8.443], [12.236, 10.83, 11.653], [11.752, 0.419, 3.223], [5.26, 4.788, 12.698], [2.383, 3.751, 0.496], [5.086, 11.945, 12.874], [4.869, 7.834, 8.911], [4.416, 4.525, 7.44], [4.071, 1.719, 6.887], [9.434, 2.689, 1.307], [13.901, 0.284, 5.188], [4.43, 1.136, 9.675]], "Se": [[12.875, 14.018, 10.144], [3.171, 11.449, 1.317], [13.377, 8.574, 2.958], [9.143, 13.05, 10.388], [10.391, 2.056, 11.672], [11.838, 4.502, 10.091], [10.046, 6.851, 3.369], [8.464, 4.201, 4.912], [0.721, 8.128, 13.86], [5.334, 11.987, 4.511], [2.904, 0.828, 3.109], [6.696, 1.167, 3.844], [1.791, 9.628, 10.72], [13.588, 1.101, 13.429], [1.527, 12.61, 8.279], [7.446, 4.385, 1.65], [7.025, 0.765, 13.115], [5.386, 11.762, 10.365], [12.621, 10.495, 8.907], [8.101, 7.407, 6.256], [10.961, 8.15, 0.237], [3.291, 1.593, 13.392], [7.129, 8.997, 3.009], [11.211, 5.314, 6.644], [12.443, 4.274, 3.698], [12.585, 4.95, 13.835], [1.495, 5.899, 3.08], [9.476, 5.686, 12.491], [9.902, 2.022, 7.704], [7.263, 12.345, 1.303], [13.131, 11.311, 0.446], [1.056, 4.398, 6.253], [0.016, 7.016, 8.256], [7.224, 13.466, 7.216], [10.418, 13.359, 13.894], [4.358, 7.45, 5.094], [4.412, 7.105, 1.589], [12.179, 12.919, 6.509], [9.033, 11.801, 4.47], [1.844, 12.599, 12.184], [4.507, 3.864, 3.817], [10.633, 7.889, 9.387], [8.081, 10.103, 8.578], [1.895, 10.749, 4.726], [11.44, 9.039, 5.82], [5.639, 9.492, 13.559]], "Si": [[6.798, 3.43, 3.587], [9.125, 0.249, 12.273], [3.756, 10.73, 3.402], [6.975, 2.909, 12.169], [1.306, 2.364, 2.469], [11.185, 8.816, 3.529], [10.239, 7.128, 5.615], [1.837, 13.243, 1.919], [0.627, 3.975, 4.066], [10.316, 10.873, 2.788], [1.618, 0.095, 13.788], [8.542, 7.879, 8.421], [7.147, 11.246, 3.33], [13.322, 12.65, 8.435], [6.791, 4.246, 8.428], [9.106, 3.494, 12.918], [11.957, 3.631, 1.523], [11.93, 6.207, 8.592], [8.041, 3.067, 6.842], [3.742, 5.987, 3.46], [6.55, 1.319, 6.177], [4.881, 8.656, 3.209], [13.009, 9.041, 0.794], [7.446, 8.844, 12.273], [9.324, 11.469, 0.665], [0.003, 4.126, 10.445], [13.284, 1.714, 1.615], [0.523, 12.343, 3.69]]}}, "structure_relaxed_by_dft": {"cubic_cell_side_angstrom": 14.056, "positions_angstrom": {"Ge": [[12.488, 12.029, 2.82], [9.723, 9.928, 12.929], [8.188, 0.664, 9.033], [0.815, 6.333, 10.679], [0.948, 0.43, 10.109], [7.311, 6.526, 11.978], [6.591, 2.345, 9.931], [6.996, 6.275, 9.556], [13.832, 8.49, 11.626], [6.324, 9.619, 10.103], [0.526, 9.55, 8.225], [0.324, 3.357, 12.772]], "Sb": [[3.071, 3.696, 9.682], [3.441, 6.926, 11.631], [0.697, 2.648, 8.42], [12.172, 10.787, 11.598], [11.865, 0.522, 3.315], [5.352, 5.067, 13.089], [2.547, 3.546, 0.252], [4.72, 12.031, 12.56], [4.731, 7.626, 9.17], [4.393, 4.431, 7.215], [4.077, 1.611, 6.793], [9.532, 2.69, 1.26], [13.973, 0.325, 5.315], [4.278, 1.087, 9.643]], "Se": [[12.487, 13.979, 10.1], [3.287, 11.406, 1.452], [13.362, 8.606, 2.982], [8.845, 12.976, 10.588], [10.235, 2.1, 11.592], [11.793, 4.607, 10.232], [10.046, 6.848, 3.329], [8.688, 3.979, 4.929], [0.802, 8.371, 13.806], [5.366, 12.139, 4.615], [2.943, 0.847, 3.117], [6.737, 1.156, 3.828], [1.589, 9.571, 10.411], [13.673, 0.882, 13.383], [1.275, 12.813, 8.188], [7.672, 4.479, 1.72], [6.942, 0.949, 13.304], [5.037, 11.62, 10.038], [12.228, 10.528, 8.919], [8.081, 7.006, 6.289], [11.003, 8.277, 0.232], [3.415, 1.272, 13.301], [7.214, 9.103, 3.476], [11.379, 5.219, 6.56], [12.574, 4.375, 3.494], [12.765, 4.878, 13.712], [1.724, 5.917, 2.358], [9.502, 5.779, 12.619], [9.881, 1.951, 7.876], [7.204, 12.227, 1.327], [13.138, 11.476, 0.531], [1.417, 4.539, 5.732], [0.113, 6.865, 8.33], [7.196, 13.414, 7.26], [10.371, 13.464, 13.942], [4.094, 7.404, 5.094], [4.778, 7.277, 1.651], [12.073, 12.921, 6.39], [9.125, 11.977, 4.497], [2.034, 12.116, 12.347], [4.635, 3.892, 3.738], [10.564, 7.779, 9.286], [7.919, 9.98, 8.369], [1.947, 10.76, 4.862], [11.28, 8.989, 5.862], [5.463, 9.541, 13.375]], "Si": [[6.923, 3.434, 3.581], [8.986, 0.342, 12.369], [3.834, 10.784, 3.558], [6.85, 3.019, 12.207], [1.436, 2.388, 2.312], [11.154, 8.827, 3.557], [10.236, 6.985, 5.597], [1.896, 13.17, 1.992], [0.83, 4.209, 3.683], [10.354, 10.933, 2.84], [1.727, 13.886, 13.775], [8.447, 7.758, 8.374], [7.189, 11.367, 3.464], [13.091, 12.648, 8.408], [6.724, 4.175, 8.395], [9.028, 3.578, 12.899], [12.083, 3.588, 1.405], [11.946, 6.119, 8.555], [8.089, 2.995, 6.895], [3.811, 6.015, 3.295], [6.571, 1.29, 6.169], [4.968, 8.714, 3.418], [13.048, 9.193, 0.812], [7.365, 8.992, 12.2], [9.331, 11.548, 0.728], [14.016, 4.029, 10.43], [13.392, 1.647, 1.558], [0.599, 12.345, 3.807]]}}, "run_times": ["melt and quench on a learned NEP in LAMMPS, and an anneal on PET-MAD-S 1.6, 6 runs (100 atoms): 1,053 to 1,979 s each on 4 vCPUs (AMD EPYC).", "r²SCAN+rVV10 relaxation in VASP, 6 runs (100 atoms): 383 to 1,017 s each on 16 vCPUs (AMD EPYC, Intel Xeon).", "r²SCAN response to a field in VASP, 4 runs (100 atoms): 1,202 to 2,146 s each on 16 vCPUs (AMD EPYC, Intel Xeon).", "r²SCAN+rVV10 force constants in VASP, 4 runs (100 atoms): 483 to 717 s each on 16 vCPUs (AMD EPYC, Intel Xeon).", "r²SCAN+rVV10 elastic constants in VASP, 6 runs (100 atoms): 581 to 795 s each on 16 vCPUs (AMD EPYC, Intel Xeon).", "HSE06 levels in VASP, 4 runs (100 atoms): 125 to 184 s each on 16 vCPUs (AMD EPYC, Intel Xeon).", "r²SCAN optical spectrum in VASP, 4 runs (100 atoms): 342 to 605 s each on 16 vCPUs (AMD EPYC, Intel Xeon)."]}